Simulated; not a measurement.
{"formula": "C16H16CuN2S4", "space_group": "P2_1/c", "property": "Bader charges", "method": {"name": "r²SCAN+rVV10, with Bader's analysis of the density", "program": "our DFT code", "known_error": "In our tests on over 100 crystals, our DFT code's and VASP's mean charges of an element differed by 0.01 e in the median, and by about 0.3 e at most, in perchlorates, where our DFT code's match a calculation with all the electrons."}, "notes": ["Sites are numbered by element in the order of the structure's list, and are given only where an element's atoms differ by 0.05 e or more.", "A Bader charge is not an oxidation state: in a salt it's usually smaller, and in an alloy it also counts how the atoms share the space.", "Our own script averages the atoms' charges, and gives any maximum of the density on a bond between two like atoms of a non-metal or metalloid to those atoms.", "The remaining notes are on the crystal's structure and ground state.", "Without a U, the gap in r²SCAN+rVV10 of a compound with moments on an open d shell can be several times too narrow.", "r²SCAN+rVV10 can choose the wrong magnetic order, or give one to a crystal that really has none."], "caution": "The crystal's structure or ground state is in some doubt; see the notes after the results.", "structure": {"cell": {"a": 7.22, "b": 6.594, "c": 18.596, "beta": 101.16}, "sites": [["N", "4e", 0.4917, 0.2265, 0.1156], ["H", "4e", 0.031, 0.25, 0.7093], ["H", "4e", 0.0715, 0.2155, 0.3447], ["H", "4e", 0.2104, -0.013, 0.657], ["H", "4e", 0.2987, 0.0648, 0.9261], ["H", "4e", 0.315, 0.5755, 0.9176], ["H", "4e", 0.3995, 0.499, 0.8381], ["H", "4e", 0.4346, 0.737, 0.2388], ["H", "4e", 0.4519, 0.5226, 0.0741], ["Cu", "2a", 0, 0, 0], ["C", "4e", 0.1283, 0.1519, 0.7453], ["C", "4e", 0.1516, 0.1724, 0.8211], ["C", "4e", 0.23, 0.0046, 0.7159], ["C", "4e", 0.2778, 0.0486, 0.8671], ["C", "4e", 0.3276, 0.157, 0.0787], ["C", "4e", 0.3561, 0.6209, 0.2615], ["C", "4e", 0.3803, 0.5956, 0.337], ["C", "4e", 0.4391, 0.5683, 0.8921], ["S", "4e", 0.1609, 0.1939, 0.5247], ["S", "4e", 0.2629, 0.5932, 0.5818]], "relaxed_in": "r²SCAN+rVV10", "starting_structure": "a measured one from the Crystallography Open Database"}, "values": {"mean_charges_e": {"N": -1.31, "H": 0.07, "Cu": 0.7, "C": 0.08, "S": -0.12}, "charges_of_unlike_sites_e": {"C1": -0.04, "C2": -0.03, "C3": -0.04, "C4": -0.03, "C5": 0.19, "C6": -0.03, "C7": 0.31, "C8": 0.3}, "mean_basin_volumes_Å3": {"N": 11.1, "H": 6.5, "Cu": 14.7, "C": 10.6, "S": 29.6}}, "ground_state": {"method": "r²SCAN+rVV10", "program": "our DFT code", "energy_above_hull_meV_per_atom": 183, "magnetic_order": "ferromagnetic", "kind_of_order_is_decided_in_this_method": false}, "notes_on_the_results": {"notes": ["The remaining notes are on the crystal's structure and ground state.", "Its volume ends 5% smaller than in the measured structure from which it began. The calculation leaves out thermal and zero-point expansion.", "The magnetic order is undecided, since the lowest states are too close to rank with confidence.", "The gap depends on the order: in r²SCAN+rVV10 and on the same k-points, another state, with opposed spins and no net moment, has a gap that is 0.09 eV wider."]}, "run_times": {"this_property": ["Our DFT code, r²SCAN+rVV10 single point with Bader charges (78 atoms, 50 k-points, spin-polarised): 3.0 min on 16 vCPUs (Intel Xeon)."]}}